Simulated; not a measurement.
{"what": "Decomposition of Nb(N(CH3)2)5 in the gas", "formula": "NbC10H30N5", "about": "The first step by which one uncharged molecule falls into two, in the gas, which competes with atomic layer deposition. Routes of several steps, chains of radicals, reactions between molecules and those on surfaces weren't searched, and any of them can be far faster. The molecule is a precursor, a co-reactant or a possible by-product of a cycle that deposits a conductor, and may never have been made. Formulas show which atoms are joined, and no multiple bonds.", "method": {"program": "The DFT code, in Gaussian basis sets, with all electrons and scalar relativity (X2C), but for the values that are marked as in plane waves.", "search": "The learned potential OrbMol-v2 searched each species' shapes, conformers and spins. It also ranked the breaking of every bond outside a ring, and the usual eliminations, in which an atom or group moves through a ring of up to six to another that then leaves. It sought the saddles of up to six with low products. DFT followed the loss of each ligand from a metal, and what the potential found likeliest of the rest. Retro-ene steps, those that break two bonds of a ring, and most within one alkyl group weren't searched.", "structures": "The lowest few forms of each low spin, and the saddles, were relaxed in PBE0-D3(BJ), which also gave the harmonic vibrations. That used x2c-TZVPPall on C and H, and the energies' basis on other atoms.", "energies": "Single points on those structures, each with a search for lower electronic states, in x2c-TZVPPall (quadruple zeta from K on) with added diffuse functions, and with no counterpoise correction. Open shells are unrestricted, and so is a singlet where that lowers it. Each species has the spin that is lowest in ωB97M-V, which is the main method, and a saddle has the molecule's. ωB97M(2) is a double hybrid, which can fail badly for a partly filled d shell.", "CCSD(T)": "On restricted Hartree–Fock orbitals, in x2c-TZVPPall, plus MP2's change on going to x2c-QZVPPall with added diffuse functions. Hf to Hg instead have cc-pwCVTZ-PP and cc-pwCVQZ-PP, with core potentials. The valence is correlated, with any shells just under it. It isn't extrapolated to a complete basis.", "plane_waves": "Four functionals that are used on metals' surfaces are shown for comparison, and enter no rate. They are PAW single points on the same structures and spins, with 10 Å or more between periodic images, and cutoffs centred on 510 or 570 eV. RPBE has no dispersion, and optB88-vdW is close kin to rev-vdW-DF2, so their agreement shows little.", "thermal_terms": "An ideal gas of rigid rotors with unscaled harmonic vibrations, in one conformer. The entropy of modes under about 100 cm⁻¹ is damped by Grimme's formula. All the methods share these terms, and the spin–orbit shift.", "charges_and_bond_orders": "Intrinsic charges come from the DFT code's own form of intrinsic atomic orbitals, and bond orders are Wiberg–Mayer indices in similar orbitals.", "rates": "A channel with a saddle has transition-state theory's rate, with no tunnelling. One without is a rough ceiling, as no path was calculated: the equilibrium constant, times the rate at which its products would rejoin at every collision of hard spheres 5 Å across. That ceiling and kT/h cap every channel. A barrier to rejoining, a change of spin or the need to line up can make the real rate lower by powers of ten. Each is then slowed to 100 Pa of N2 by Lindemann and Hinshelwood's formula, with strong collisions and harmonic states. They're forward rates alone, and an error of 10 kJ/mol changes one 8-fold at 300 °C. The shared entropies' error can be tenfold too, and isn't in the spread."}, "check_against_measurements": "On 30 measured transition metals' bond enthalpies (nearly all to F, Cl or methyl, and none of them to Zr or Hf), ωB97M-V is off by a mean of 18 kJ/mol (4.8%), and passes the marks that were set beforehand. A check on 9 measured activation energies (of β-hydride elimination from alkyls of B, Al and Ga, and of the decay of SiH4, Si2H6 and GeH4) missed its marks, as only 5 gave a saddle in PBE0. With ωB97M-V added for such saddles, 9 of the same cases give one, and ωB97M-V is off by a mean of 10 kJ/mol (6.3%), and most on Si2H6, whose saddle lies under its products. Its changes between like molecules are 83% off, and too few are clear for a verdict. Those had too few cases like this molecule's fastest channel to check it. Against 5 measured rates of silanes' and aluminium alkyls' eliminations at high pressure, the rates were off by a mean factor of 18.1 in ωB97M-V, 19.8 in PBE0-D3(BJ) and 86.0 in r²SCAN-D4. As free-energy barriers, in ωB97M-V, 8 differences between them of over 0.2 eV (0.68 on average) were 29% off, and 100% had the right sign. So ωB97M-V missed our pass mark (tenfold, with differences under 50% off and 85% right in sign). No transition metal's rate was checked, nor the slowing at low pressure.", "searched": {"starts_of_the_molecule": 44, "channels_ranked_by_the_learned_potential": 6, "saddles_sought": 2, "saddles_that_it_found": 2}, "channels": [{"reaction": "Nb(N(CH3)2)5 → Nb(N(CH3)2)4 + N(CH3)2", "how": "a ligand leaves the metal", "products_less_the_molecule": {"enthalpy_at_298_K_kJ_per_mol": {"ωB97M-V": 206.7, "PBE0-D3(BJ)": 199.0, "r²SCAN-D4": 212.8, "ωB97M(2)": 232.7}, "agreement": "They agree on its sign, and span 34 kJ/mol, or 16% of ωB97M-V's.", "the_same_in_plane_waves": {"rev-vdW-DF2": 236.8, "r²SCAN+rVV10": 218.1, "optB88-vdW": 238.6, "RPBE": 130.8}, "spin–orbit_shift_within_those_kJ_per_mol (self-consistent two-component PBE0's)": -0.1, "PBE0-D3(BJ)_entropy_at_298_K_and_1_bar_J_per_mol_K": 216}, "ceiling_on_the_forward_rate_at_300_°C": {"log10_per_s_in_100_Pa_of_N2": {"ωB97M-V": 1.8, "PBE0-D3(BJ)": 2.5, "r²SCAN-D4": 1.3, "ωB97M(2)": -0.5}, "in_ωB97M-V": {"at_high_pressure": {"log10_per_s": 1.8, "Arrhenius_energy_kJ_per_mol": 197, "log10_of_the_prefactor_per_s": 19.8}, "log10_of_the_share_of_10_Pa_of_this_reactant_that_this_step_alone_would_split_at_equilibrium": -2.0}}}, {"reaction": "Nb(N(CH3)2)5 → Nb(CH3NCH2)(N(CH3)2)3 + HN(CH3)2", "how": "H moves from C to N through a ring of 5 atoms, and the bond between that N and Nb breaks", "products_less_the_molecule": {"enthalpy_at_298_K_kJ_per_mol": {"ωB97M-V": 73.8, "PBE0-D3(BJ)": 68.2, "r²SCAN-D4": 81.9, "ωB97M(2)": 81.4, "CCSD(T)": 83.4}, "agreement": "They agree on its sign, and span 15 kJ/mol, or 21% of ωB97M-V's.", "the_same_in_plane_waves": {"rev-vdW-DF2": 78.1, "r²SCAN+rVV10": 86.2, "optB88-vdW": 88.4, "RPBE": -2.5}, "PBE0-D3(BJ)_entropy_at_298_K_and_1_bar_J_per_mol_K": 204}, "saddle": {"notes": "It's the lowest of 40 tries with the learned potential, refined in PBE0-D3(BJ). Only the potential's own saddle, which lies close by, was followed downhill to both sides.", "over_the_molecule": {"enthalpy_at_298_K_kJ_per_mol": {"ωB97M-V": 131.3, "PBE0-D3(BJ)": 116.6, "r²SCAN-D4": 120.5, "ωB97M(2)": 130.8, "CCSD(T)": 131.1}, "agreement": "They agree on its sign, and span 15 kJ/mol, or 11% of ωB97M-V's.", "the_same_in_plane_waves": {"rev-vdW-DF2": 111.9, "r²SCAN+rVV10": 120.5, "optB88-vdW": 119.5, "RPBE": 111.4}, "PBE0-D3(BJ)_entropy_at_298_K_and_1_bar_J_per_mol_K": 7}, "in_PBE0-D3(BJ)": {"imaginary_wavenumber_cm⁻¹": 1400, "breaking": [{"bond": "C–H", "length_Å": 1.399, "PBE0_order": 0.47}, {"bond": "Nb–N", "length_Å": 2.301, "PBE0_order": 0.41}], "forming": [{"bond": "N–H", "length_Å": 1.396, "PBE0_order": 0.35}], "atoms_Å": "Nb 0.000 0.000 0.000; C -0.710 -2.698 -1.182; H -1.074 -3.518 -0.545; H 0.378 -2.707 -1.150; H -1.025 -2.932 -2.210; N -1.238 -1.424 -0.747; C -2.676 -1.460 -0.825; H -3.003 -1.754 -1.833; H -3.109 -2.195 -0.128; H -3.107 -0.488 -0.604; C 0.351 -2.030 2.456; H 0.089 -1.670 3.459; H -0.461 -2.658 2.087; H 1.253 -2.646 2.552; N 0.567 -0.940 1.558; C 1.568 0.071 1.774; H 1.435 0.615 2.717; H 2.597 -0.296 1.688; H 1.459 1.135 0.872; C 2.007 2.528 -0.950; H 2.482 1.682 -1.442; H 2.792 3.099 -0.430; H 1.605 3.189 -1.733; N 0.985 2.080 -0.040; C 0.521 3.175 0.773; H 1.355 3.679 1.287; H -0.177 2.822 1.533; H 0.004 3.945 0.183; C -2.462 0.802 1.591; H -2.046 -0.010 2.188; H -3.482 0.512 1.299; H -2.553 1.688 2.236; N -1.627 1.085 0.451; C -2.180 2.112 -0.386; H -1.480 2.375 -1.182; H -2.393 3.026 0.186; H -3.125 1.795 -0.852; C 0.956 -0.060 -2.820; H 0.863 -0.959 -3.447; H -0.005 0.461 -2.857; H 1.704 0.595 -3.289; N 1.303 -0.399 -1.469; C 2.577 -1.050 -1.363; H 2.603 -1.977 -1.955; H 3.397 -0.414 -1.730; H 2.798 -1.311 -0.327"}}, "forward_rate_at_300_°C": {"log10_per_s_in_100_Pa_of_N2": {"ωB97M-V": 1.4, "PBE0-D3(BJ)": 2.7, "r²SCAN-D4": 2.3, "ωB97M(2)": 1.4, "CCSD(T)": 1.4}, "in_ωB97M-V": {"at_high_pressure": {"log10_per_s": 1.4, "Arrhenius_energy_kJ_per_mol": 133, "log10_of_the_prefactor_per_s": 13.5}, "log10_of_the_share_of_10_Pa_of_this_reactant_that_this_step_alone_would_split_at_equilibrium": 0.0}}}, {"reaction": "Nb(N(CH3)2)5 → NbH(N(CH3)2)4 + CH3NCH2", "how": "H moves from C to Nb through a ring of 4 atoms, and the bond between that Nb and N breaks", "products_less_the_molecule": {"enthalpy_at_298_K_kJ_per_mol": {"ωB97M-V": 151.5, "PBE0-D3(BJ)": 158.4, "r²SCAN-D4": 163.3, "ωB97M(2)": 161.0, "CCSD(T)": 159.0}, "agreement": "They agree on its sign, and span 12 kJ/mol, or 8% of ωB97M-V's.", "the_same_in_plane_waves": {"rev-vdW-DF2": 151.8, "r²SCAN+rVV10": 167.8, "optB88-vdW": 155.9, "RPBE": 81.0}, "PBE0-D3(BJ)_entropy_at_298_K_and_1_bar_J_per_mol_K": 204}, "saddle": {"notes": "It's the lowest of 40 tries with the learned potential, refined in PBE0-D3(BJ). It was followed downhill to both sides in PBE0-D3(BJ). In ωB97M-V's enthalpy it lies below the separate products.", "over_the_molecule": {"enthalpy_at_298_K_kJ_per_mol": {"ωB97M-V": 146.4, "PBE0-D3(BJ)": 156.3, "r²SCAN-D4": 152.7, "ωB97M(2)": 149.2, "CCSD(T)": 146.4}, "agreement": "They agree on its sign, and span 10 kJ/mol, or 7% of ωB97M-V's.", "the_same_in_plane_waves": {"rev-vdW-DF2": 142.8, "r²SCAN+rVV10": 153.2, "optB88-vdW": 140.4, "RPBE": 144.2}, "PBE0-D3(BJ)_entropy_at_298_K_and_1_bar_J_per_mol_K": 4}, "in_PBE0-D3(BJ)": {"imaginary_wavenumber_cm⁻¹": 109, "breaking": [{"bond": "C–H", "length_Å": 2.041, "PBE0_order": 0.12}, {"bond": "Nb–N", "length_Å": 2.648, "PBE0_order": 0.18}], "forming": [{"bond": "Nb–H", "length_Å": 1.809, "PBE0_order": 0.65}], "atoms_Å": "Nb 0.000 0.000 0.000; C -2.685 -1.314 -1.140; H -3.650 -0.789 -1.224; H -2.669 -1.875 -0.209; H -2.650 -2.033 -1.973; N -1.585 -0.393 -1.193; C -1.641 0.372 -2.421; H -1.635 -0.282 -3.305; H -2.559 0.976 -2.473; H -0.794 1.054 -2.512; C 1.333 -1.585 2.266; H 0.678 -1.763 3.135; H 1.149 -2.380 1.544; H 2.367 -1.676 2.626; N 1.113 -0.294 1.669; C 1.467 0.762 2.586; H 0.844 0.752 3.494; H 2.510 0.652 2.918; H 1.358 1.738 2.119; C 1.252 2.281 -1.378; H 1.600 1.379 -1.883; H 2.136 2.835 -1.032; H 0.749 2.911 -2.127; N 0.366 1.973 -0.271; C -0.033 3.201 0.367; H 0.851 3.793 0.646; H -0.612 3.000 1.263; H -0.630 3.831 -0.309; C -1.942 -0.005 2.154; H -0.963 -1.258 0.874; H -2.871 -0.585 2.133; H -1.152 -0.355 2.808; N -1.819 1.119 1.566; C -2.961 1.622 0.836; H -2.659 1.930 -0.165; H -3.344 2.508 1.350; H -3.771 0.888 0.751; C 0.956 -1.800 -2.320; H 1.384 -2.808 -2.245; H -0.119 -1.893 -2.449; H 1.381 -1.339 -3.224; N 1.267 -1.029 -1.139; C 2.699 -1.011 -0.926; H 3.095 -2.032 -0.848; H 3.216 -0.529 -1.770; H 2.946 -0.470 -0.016"}}, "forward_rate_at_300_°C": {"log10_per_s_in_100_Pa_of_N2": {"ωB97M-V": -0.2, "PBE0-D3(BJ)": -1.1, "r²SCAN-D4": -0.8, "ωB97M(2)": -0.4, "CCSD(T)": -0.2}, "in_ωB97M-V": {"at_high_pressure": {"log10_per_s": -0.2, "Arrhenius_energy_kJ_per_mol": 148, "log10_of_the_prefactor_per_s": 13.3}, "log10_of_the_share_of_10_Pa_of_this_reactant_that_this_step_alone_would_split_at_equilibrium": -0.1}}}], "these_channels_together": {"conditions": "10 Pa of the vapour in 100 Pa of N2. In ωB97M-V at 300 °C the fastest is Nb(N(CH3)2)5 → Nb(N(CH3)2)4 + N(CH3)2, which has only a ceiling. It's for single molecules, with no oligomer counted.", "fastest_of_them_at_300_°C": {"ωB97M-V": "Nb(N(CH3)2)5 → Nb(N(CH3)2)4 + N(CH3)2", "PBE0-D3(BJ)": "Nb(N(CH3)2)5 → Nb(CH3NCH2)(N(CH3)2)3 + HN(CH3)2", "r²SCAN-D4": "Nb(N(CH3)2)5 → Nb(CH3NCH2)(N(CH3)2)3 + HN(CH3)2", "ωB97M(2)": "Nb(N(CH3)2)5 → Nb(CH3NCH2)(N(CH3)2)3 + HN(CH3)2"}, "log10_of_the_ceiling_on_the_forward_rate_per_s": {"100 °C": {"ωB97M-V": -5.1, "PBE0-D3(BJ)": -3.1, "r²SCAN-D4": -3.6, "ωB97M(2)": -5.1}, "200 °C": {"ωB97M-V": -1.1, "PBE0-D3(BJ)": 0.4, "r²SCAN-D4": 0.0, "ωB97M(2)": -1.1}, "300 °C": {"ωB97M-V": 2.0, "PBE0-D3(BJ)": 2.9, "r²SCAN-D4": 2.4, "ωB97M(2)": 1.4}, "400 °C": {"ωB97M-V": 4.5, "PBE0-D3(BJ)": 5.1, "r²SCAN-D4": 4.3, "ωB97M(2)": 3.3}}, "spread_across_methods_in_powers_of_ten": {"100 °C": 2.1, "200 °C": 1.6, "300 °C": 1.5, "400 °C": 1.9}, "°C_at_which_the_ceiling_on_the_forward_rate_reaches_0.01_per_s": {"ωB97M-V": 175, "PBE0-D3(BJ)": 125, "r²SCAN-D4": 140, "ωB97M(2)": 175}, "°C_at_which_Nb(N(CH3)2)5 → Nb(N(CH3)2)4 + N(CH3)2_alone_would_split_1%_of_10_Pa_of_its_reactant_at_equilibrium": {"ωB97M-V": 295, "PBE0-D3(BJ)": 275, "r²SCAN-D4": 315, "ωB97M(2)": 370}}, "species": [{"species": "Nb(N(CH3)2)5", "spin_in_ωB97M-V": "singlet", "in_PBE0-D3(BJ)": {"ligands": [{"ligand": "N(CH3)2", "count": 2, "distances_Å": {"Nb–N": [2.022]}, "summed_bond_order": 0.9, "intrinsic_charge_e": -0.31}, {"ligand": "N(CH3)2", "count": 1, "distances_Å": {"Nb–N": [1.983]}, "summed_bond_order": 0.98, "intrinsic_charge_e": -0.27}, {"ligand": "N(CH3)2", "count": 2, "distances_Å": {"Nb–N": [2.04]}, "summed_bond_order": 0.9, "intrinsic_charge_e": -0.3}], "centre's_charge_e": {"intrinsic": 1.49, "Bader": 2.52}, "dipole_moment_D": 0.57, "highest_filled_level_eV": -5.46, "orbital_gap_eV": 4.81, "zero_point_energy_kJ_per_mol": 1075.6, "entropy_at_298_K_J_per_mol_K": 667, "atoms_Å": "Nb 0.000 0.000 0.000; C -1.238 -2.672 -0.668; H -2.114 -3.140 -0.194; H -0.362 -2.933 -0.073; H -1.117 -3.142 -1.655; N -1.407 -1.245 -0.748; C -2.540 -0.887 -1.553; H -2.419 -1.199 -2.603; H -3.460 -1.367 -1.187; H -2.693 0.193 -1.544; C 1.524 -1.904 1.814; H 1.040 -2.703 2.392; H 1.766 -2.296 0.827; H 2.466 -1.657 2.323; N 0.670 -0.744 1.712; C 0.367 -0.194 3.013; H -0.123 -0.940 3.654; H 1.283 0.127 3.529; H -0.295 0.666 2.927; C 1.277 2.289 -1.670; H 1.127 1.547 -2.456; H 2.321 2.632 -1.718; H 0.648 3.162 -1.909; N 0.965 1.735 -0.383; C 1.244 2.665 0.680; H 2.314 2.917 0.702; H 0.982 2.242 1.651; H 0.692 3.610 0.572; C -2.617 0.566 1.354; H -2.349 -0.445 1.664; H -3.549 0.502 0.774; H -2.840 1.150 2.258; N -1.549 1.184 0.601; C -1.944 2.501 0.182; H -1.174 2.958 -0.436; H -2.135 3.159 1.042; H -2.877 2.474 -0.403; C 0.970 -1.419 -2.665; H 1.452 -2.401 -2.783; H -0.101 -1.542 -2.814; H 1.354 -0.784 -3.479; N 1.246 -0.846 -1.376; C 2.665 -0.617 -1.232; H 3.217 -1.566 -1.299; H 3.061 0.040 -2.020; H 2.898 -0.160 -0.270"}}, {"species": "Nb(N(CH3)2)4", "spin_in_ωB97M-V": "doublet", "spins_relaxed_in_DFT": ["doublet"], "in_PBE0-D3(BJ)": {"ligands": [{"ligand": "N(CH3)2", "count": 4, "distances_Å": {"Nb–N": [1.993]}, "summed_bond_order": 0.94, "intrinsic_charge_e": -0.32}], "centre's_charge_e": {"intrinsic": 1.3, "Bader": 2.19}, "atoms_Å": "Nb 0.000 0.000 0.000; C 0.891 -2.461 -1.535; H 0.719 -2.496 -2.621; H 1.694 -3.178 -1.311; H -0.016 -2.816 -1.040; N 1.230 -1.133 -1.084; C 2.403 -0.619 -1.746; H 3.287 -1.237 -1.534; H 2.622 0.397 -1.408; H 2.282 -0.592 -2.839; C 0.516 2.599 1.477; H -0.479 2.768 1.059; H 1.145 3.456 1.194; H 0.428 2.611 2.574; N 1.068 1.359 0.992; C 2.369 1.088 1.554; H 2.344 1.048 2.653; H 3.096 1.863 1.274; H 2.752 0.130 1.193; C -2.260 -0.783 1.866; H -2.165 -0.549 2.937; H -3.000 -1.592 1.777; H -2.671 0.097 1.366; N -0.998 -1.158 1.279; C -0.408 -2.296 1.941; H 0.559 -2.541 1.497; H -0.250 -2.113 3.014; H -1.049 -3.186 1.855; C -0.998 2.158 -1.886; H -0.064 2.589 -1.519; H -0.895 2.001 -2.970; H -1.790 2.908 -1.741; N -1.301 0.933 -1.188; C -2.510 0.316 -1.674; H -2.701 -0.623 -1.150; H -3.383 0.967 -1.518; H -2.457 0.097 -2.751"}}, {"species": "N(CH3)2", "spin_in_ωB97M-V": "doublet", "in_PBE0-D3(BJ)": {"bond_lengths_Å": {"C–H": [1.09, 1.1], "C–N": [1.43]}, "atoms_Å": "C 0.000 0.000 0.000; H 0.303 0.885 -0.580; H 0.842 -0.690 0.051; H -0.813 -0.475 -0.570; N -0.434 0.366 1.310; C -1.540 1.269 1.267; H -2.394 0.826 0.733; H -1.858 1.538 2.274; H -1.280 2.189 0.720"}}, {"species": "Nb(CH3NCH2)(N(CH3)2)3", "spin_in_ωB97M-V": "singlet", "spins_relaxed_in_DFT": ["singlet", "triplet"], "in_PBE0-D3(BJ)": {"ligands": [{"ligand": "CH3NCH2", "count": 1, "distances_Å": {"Nb–C": [2.167], "Nb–N": [1.935]}, "summed_bond_order": 1.78, "intrinsic_charge_e": -0.48}, {"ligand": "N(CH3)2", "count": 2, "distances_Å": {"Nb–N": [1.997]}, "summed_bond_order": 0.94, "intrinsic_charge_e": -0.31}, {"ligand": "N(CH3)2", "count": 1, "distances_Å": {"Nb–N": [1.984]}, "summed_bond_order": 0.95, "intrinsic_charge_e": -0.29}], "centre's_charge_e": {"intrinsic": 1.36, "Bader": 2.33}, "atoms_Å": "Nb 0.000 0.000 0.000; C -1.324 1.695 -0.263; H -1.196 2.307 -1.161; H -2.367 1.657 0.077; N -0.335 1.763 0.723; C -0.333 2.594 1.883; H -1.314 2.589 2.379; H 0.415 2.248 2.599; H -0.104 3.636 1.627; C -0.665 -0.769 2.903; H -1.217 -1.694 3.125; H -0.092 -0.508 3.804; H -1.395 0.023 2.732; N 0.194 -0.925 1.759; C 1.159 -1.981 1.939; H 0.678 -2.960 2.084; H 1.820 -2.058 1.072; H 1.793 -1.796 2.818; C -2.559 -0.970 -1.637; H -2.925 0.043 -1.485; H -2.572 -1.179 -2.716; H -3.264 -1.672 -1.166; N -1.238 -1.105 -1.099; C -0.730 -2.452 -1.233; H 0.274 -2.545 -0.801; H -0.645 -2.749 -2.288; H -1.371 -3.188 -0.727; C 1.919 -0.303 -2.393; H 2.187 0.587 -2.980; H 2.735 -1.030 -2.514; H 1.015 -0.730 -2.826; N 1.711 0.020 -1.005; C 2.869 0.621 -0.387; H 3.163 1.552 -0.891; H 3.731 -0.060 -0.411; H 2.669 0.861 0.660"}}, {"species": "HN(CH3)2", "spin_in_ωB97M-V": "singlet", "in_PBE0-D3(BJ)": {"bond_lengths_Å": {"C–H": [1.09, 1.1], "C–N": [1.45], "N–H": [1.01]}, "atoms_Å": "C 0.000 0.000 0.000; H -0.868 -0.658 0.091; H -0.229 0.743 -0.765; H 0.844 -0.614 -0.354; N 0.241 0.653 1.266; H 0.952 1.363 1.157; C 0.626 -0.271 2.308; H 1.496 -0.897 2.051; H -0.209 -0.944 2.522; H 0.853 0.274 3.225"}}, {"species": "NbH(N(CH3)2)4", "spin_in_ωB97M-V": "singlet", "in_PBE0-D3(BJ)": {"ligands": [{"ligand": "N(CH3)2", "count": 3, "distances_Å": {"Nb–N": [1.988]}, "summed_bond_order": 0.93, "intrinsic_charge_e": -0.3}, {"ligand": "N(CH3)2", "count": 1, "distances_Å": {"Nb–N": [2.009]}, "summed_bond_order": 0.96, "intrinsic_charge_e": -0.28}, {"ligand": "H", "count": 1, "distances_Å": {"Nb–H": [1.741]}, "summed_bond_order": 0.81, "intrinsic_charge_e": -0.22}], "centre's_charge_e": {"intrinsic": 1.33, "Bader": 2.37}, "atoms_Å": "Nb 0.000 0.000 0.000; C -2.367 -0.856 1.566; H -2.564 -1.903 1.838; H -2.731 -0.707 0.544; H -2.973 -0.218 2.225; N -0.969 -0.534 1.651; C -0.401 -0.717 2.957; H -0.895 -0.082 3.707; H 0.661 -0.460 2.955; H -0.491 -1.758 3.302; C 0.016 -2.452 -2.054; H 0.926 -2.825 -2.548; H -0.634 -3.323 -1.887; H -0.486 -1.766 -2.731; N 0.329 -1.788 -0.821; C 0.962 -2.696 0.113; H 0.304 -3.539 0.365; H 1.228 -2.194 1.047; H 1.892 -3.110 -0.302; C 2.233 1.645 1.110; H 2.603 2.488 0.510; H 3.014 1.388 1.839; H 1.367 1.999 1.674; N 1.901 0.505 0.290; C 3.048 0.019 -0.436; H 2.774 -0.827 -1.063; H 3.477 0.798 -1.082; H 3.841 -0.301 0.255; C -1.433 2.428 -1.481; H -2.513 2.622 -1.401; H -1.255 1.832 -2.372; H -0.944 3.404 -1.612; N -0.935 1.750 -0.313; C -1.157 2.568 0.862; H -0.602 3.516 0.807; H -0.855 2.055 1.776; H -2.222 2.819 0.969; H -0.647 -0.006 -1.617"}}, {"species": "CH3NCH2", "spin_in_ωB97M-V": "singlet", "in_PBE0-D3(BJ)": {"bond_lengths_Å": {"C–H": [1.09, 1.1], "C–N": [1.26, 1.44]}, "atoms_Å": "C 0.000 0.000 0.000; H 0.490 0.944 -0.275; H -1.029 0.052 0.350; N 0.572 -1.117 -0.072; C 1.933 -1.149 -0.540; H 2.561 -1.608 0.227; H 1.991 -1.792 -1.421; H 2.336 -0.158 -0.790"}}], "relaxed_again_in_plane_waves": {"method": "From the same search, relaxed in rev-vdW-DF2 with the spin held, and with vibrations by finite differences. Its entropy is harmonic, at 1 bar, with softer modes raised to 50 cm⁻¹.", "species": [{"species": "Nb(N(CH3)2)5", "in_rev-vdW-DF2": {"spin": "singlet", "entropy_at_298_K_J_per_mol_K": 694, "wavenumbers_cm⁻¹_(imaginary_as_negative)": "28 44 70 81 83 99 103 106 123 136 144 146 172 193 194 199 202 207 214 217 224 226 229 240 244 248 251 272 299 299 323 326 329 349 350 365 374 502 518 522 526 547 931 933 938 945 964 1028 1029 1038 1040 1040 1054 1057 1061 1064 1066 1107 1110 1110 1111 1111 1134 1134 1137 1151 1157 1216 1220 1226 1229 1233 1376 1377 1380 1384 1385 1399 1399 1403 1404 1408 1417 1417 1418 1420 1427 1428 1432 1433 1433 1436 1438 1439 1442 1446 1446 1453 1454 1456 1460 1460 2837 2837 2841 2841 2845 2847 2854 2855 2859 2863 2866 2866 2867 2868 2876 2876 2888 2888 2890 2898 2994 2995 3003 3003 3004 3004 3027 3028 3039 3040"}}]}, "run_times": ["search over shapes, conformers and spins, with the learned potential OrbMol-v2, 4 runs (36 to 46 atoms): 360 to 759 s each on 16 vCPUs (AMD EPYC).", "rev-vdW-DF2 relaxations and vibrations in plane waves, in the DFT code (46 atoms): 2,567 s on 16 vCPUs (AMD EPYC).", "single points in four functionals in plane waves, in the DFT code, 7 runs (36 to 46 atoms): 95 to 246 s each on 16 vCPUs (AMD EPYC).", "PBE0-D3(BJ) relaxations and vibrations, in the DFT code, 4 runs (36 to 46 atoms): 663 to 928 s each on 16 vCPUs (AMD EPYC).", "single points in four functionals, with PBE0's charges and bond orders, in the DFT code, 6 runs (36 to 46 atoms): 271 to 494 s each on 16 vCPUs (AMD EPYC).", "survey of the ways to fall apart, with the learned potential OrbMol-v2 (46 atoms): 116 s on 16 vCPUs (Intel Xeon).", "PBE0 single points without and with spin–orbit coupling, in the DFT code, 6 runs (36 to 46 atoms): 33 to 246 s each on 16 vCPUs (AMD EPYC, Intel Xeon).", "CCSD(T) in a triple-zeta basis, and MP2 in a quadruple-zeta one, in the DFT code, 5 runs (36 to 46 atoms): 92 to 295 s each on one H200.", "search over shapes, conformers and spins, with the learned potential OrbMol-v2, 3 runs (8 to 10 atoms): 13 to 23 s each on 4 vCPUs (AMD EPYC, Intel Xeon).", "PBE0-D3(BJ) relaxations and vibrations, in the DFT code, 3 runs (8 to 10 atoms): 13 to 37 s each on 4 vCPUs (AMD EPYC).", "single points in four functionals, with PBE0's charges and bond orders, in the DFT code, 3 runs (8 to 10 atoms): 17 to 22 s each on 4 vCPUs (AMD EPYC).", "PBE0 single points without and with spin–orbit coupling, in the DFT code, 3 runs (8 to 10 atoms): 5 to 10 s each on 4 vCPUs (AMD EPYC).", "CCSD(T) in a triple-zeta basis, and MP2 in a quadruple-zeta one, in the DFT code, 3 runs (8 to 10 atoms): 8 to 25 s each on 8 vCPUs (AMD EPYC).", "single points in four functionals in plane waves, in the DFT code, 3 runs (8 to 10 atoms): 61 to 91 s each on 8 vCPUs (AMD EPYC).", "search for a saddle point, with the learned potential OrbMol-v2, 2 runs (46 atoms): 1,418 to 1,642 s each on 16 vCPUs (AMD EPYC).", "PBE0-D3(BJ) saddle search and vibrations, in the DFT code, 2 runs (46 atoms): 747 to 1,845 s each on 16 vCPUs (AMD EPYC)."]}